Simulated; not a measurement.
{"formula": "BaRhO3", "space_group": "P6_3/mmc", "property": "phonon spectrum", "method": {"name": "harmonic phonons by finite displacements in r²SCAN", "program": "Our DFT code for the forces and phonopy 4.13 for the interpolation, with our own scripts for the force constants and sums", "known_error": "In our tests of r²SCAN, 11 of 136 crystals with a measured structure had an imaginary mode, and in 7 crystals whose lowest mode was at 20i to 73i cm⁻¹, VASP's lay within 9 cm⁻¹ of it."}, "notes": ["The force constants are from frozen waves at 4 distinct wavevectors, on a superlattice that is at least 11 Å across.", "The electrons are smeared by 0.15 eV, which weakens any anomaly that comes from the Fermi surface.", "The zone's boundary is listed only where a wave doubles the cell.", "The k-points can move a metal's low modes far: in our tests a denser mesh raised one by half in one metal, and made a large imaginary one real in another.", "The spectrum is that of this magnetic state, and weak moments that the real metal lacks could hide an instability.", "The dispersion's lines are in the reciprocal axes of the conventional cell, and run from Γ up to the wave that doubles the primitive cell. A point with * is interpolated, which is least sure for the lowest branches, and can make a real mode imaginary.", "A negative frequency is an imaginary one.", "The remaining notes are on the crystal's structure and ground state.", "A real form can lie above another if it is made at high pressure or temperature. DFT can also misrank two forms, as r²SCAN puts rutile above anatase, and hcp Co above bcc.", "Without a U, r²SCAN can turn an insulating oxide or halide with moments into a metal.", "r²SCAN can give a metal moments that are too large, or that the real one lacks, and can choose the wrong order."], "caution": "Some of these results are doubtful; see the notes after them.", "values": {"has_imaginary_modes": true, "most_imaginary_frequency_cm-1": -83, "most_imaginary_at": "Γ", "highest_frequency_cm-1": 623, "optical_frequencies_at_gamma_cm-1": [-83, -69, -69, 51, 58, 61, 86, 86, 86, 86, 94, 100, 100, 109, 109, 111, 121, 121, 184, 184, 195, 195, 206, 206, 206, 209, 209, 212, 225, 245, 245, 253, 253, 269, 290, 362, 362, 365, 365, 422, 422, 443, 443, 443, 489, 489, 498, 526, 526, 579, 600, 606, 609, 609, 614, 614, 614], "frequencies_at_zone_boundary_cm-1": {"A": [-42, -42, -28, -28, -28, -28, 51, 51, 73, 73, 73, 73, 95, 95, 106, 106, 106, 106, 127, 127, 137, 137, 137, 137, 205, 205, 205, 205, 224, 224, 235, 235, 235, 235, 261, 261, 269, 269, 362, 362, 362, 362, 430, 430, 430, 430, 472, 472, 510, 510, 510, 510, 589, 589, 610, 610, 610, 610, 610, 610], "L": [44, 44, 48, 48, 81, 81, 82, 82, 90, 90, 96, 96, 100, 100, 111, 111, 143, 143, 145, 145, 155, 155, 163, 163, 176, 176, 201, 201, 227, 227, 233, 233, 247, 247, 262, 262, 281, 281, 358, 358, 390, 390, 428, 428, 439, 439, 464, 464, 509, 509, 545, 545, 568, 568, 604, 604, 615, 615, 616, 616], "M": [46, 50, 50, 65, 73, 79, 82, 83, 85, 86, 86, 92, 97, 111, 117, 122, 139, 143, 145, 146, 155, 158, 162, 174, 175, 182, 188, 205, 206, 233, 235, 243, 246, 256, 256, 264, 279, 283, 358, 360, 389, 391, 423, 425, 439, 445, 464, 477, 491, 523, 530, 556, 568, 569, 605, 608, 609, 613, 616, 620]}, "dispersion_cm-1": {"(ζ, 0, 0)": {"ζ = 0": [-83, -69, -69, 0, 0, 0, 51, 58, 61, 86, 86, 86, 86, 94, 100, 100, 109, 109, 111, 121, 121, 184, 184, 195, 195, 206, 206, 206, 209, 209, 212, 225, 245, 245, 253, 253, 269, 290, 362, 362, 365, 365, 422, 422, 443, 443, 443, 489, 489, 498, 526, 526, 579, 600, 606, 609, 609, 614, 614, 614], "ζ = 1/4*": [-38, -27, 35, 48, 51, 59, 64, 77, 83, 93, 94, 95, 98, 99, 99, 103, 104, 111, 121, 121, 136, 178, 178, 181, 191, 197, 200, 208, 220, 221, 226, 228, 244, 244, 253, 266, 276, 280, 360, 362, 376, 379, 422, 429, 435, 441, 456, 489, 490, 514, 525, 529, 577, 588, 602, 609, 611, 614, 616, 617], "ζ = 1/2": [46, 50, 50, 65, 73, 79, 82, 83, 85, 86, 86, 92, 97, 111, 117, 122, 139, 143, 145, 146, 155, 158, 162, 174, 175, 182, 188, 205, 206, 233, 235, 243, 246, 256, 256, 264, 279, 283, 358, 360, 389, 391, 423, 425, 439, 445, 464, 477, 491, 523, 530, 556, 568, 569, 605, 608, 609, 613, 616, 620]}, "(ζ, ζ, 0)": {"ζ = 0": [-83, -69, -69, 0, 0, 0, 51, 58, 61, 86, 86, 86, 86, 94, 100, 100, 109, 109, 111, 121, 121, 184, 184, 195, 195, 206, 206, 206, 209, 209, 212, 225, 245, 245, 253, 253, 269, 290, 362, 362, 365, 365, 422, 422, 443, 443, 443, 489, 489, 498, 526, 526, 579, 600, 606, 609, 609, 614, 614, 614], "ζ = 1/3*": [46, 50, 78, 78, 80, 80, 84, 84, 88, 89, 97, 97, 117, 117, 118, 125, 126, 126, 138, 138, 140, 154, 154, 175, 193, 204, 204, 209, 209, 213, 235, 246, 246, 254, 254, 265, 284, 284, 362, 364, 388, 388, 424, 424, 425, 456, 471, 471, 511, 511, 528, 556, 556, 578, 608, 608, 610, 610, 614, 623], "ζ = 1/2": [46, 50, 50, 65, 73, 79, 82, 83, 85, 86, 86, 92, 97, 111, 117, 122, 139, 143, 145, 146, 155, 158, 162, 174, 175, 182, 188, 205, 206, 233, 235, 243, 246, 256, 256, 264, 279, 283, 358, 360, 389, 391, 423, 425, 439, 445, 464, 477, 491, 523, 530, 556, 568, 569, 605, 608, 609, 613, 616, 620]}, "(0, 0, ζ)": {"ζ = 0": [-83, -69, -69, 0, 0, 0, 51, 58, 61, 86, 86, 86, 86, 94, 100, 100, 109, 109, 111, 121, 121, 184, 184, 195, 195, 206, 206, 206, 209, 209, 212, 225, 245, 245, 253, 253, 269, 290, 362, 362, 365, 365, 422, 422, 443, 443, 443, 489, 489, 498, 526, 526, 579, 600, 606, 609, 609, 614, 614, 614], "ζ = 1/4*": [-74, -60, -60, 17, 17, 39, 45, 56, 67, 79, 79, 81, 81, 95, 102, 102, 108, 108, 110, 124, 124, 160, 160, 173, 205, 205, 207, 207, 216, 216, 224, 224, 243, 243, 256, 257, 267, 283, 361, 361, 363, 363, 424, 424, 438, 438, 452, 491, 496, 496, 522, 522, 582, 596, 608, 609, 609, 612, 612, 613], "ζ = 1/2": [-42, -42, -28, -28, -28, -28, 51, 51, 73, 73, 73, 73, 95, 95, 106, 106, 106, 106, 127, 127, 137, 137, 137, 137, 205, 205, 205, 205, 224, 224, 235, 235, 235, 235, 261, 261, 269, 269, 362, 362, 362, 362, 430, 430, 430, 430, 472, 472, 510, 510, 510, 510, 589, 589, 610, 610, 610, 610, 610, 610]}}, "density_of_states": {"bin_width_cm-1": 40, "percent_of_modes": [1, 9, 17, 8, 7, 10, 9, 1, 1, 6, 6, 4, 4, 3, 3, 10], "percent_imaginary": 1.0}, "mean_frequency_cm-1": null, "zero_point_energy_meV_per_atom": null, "vibrational_entropy_J_per_K_mol_atoms": null, "isochoric_heat_capacity_J_per_K_mol_atoms": null}, "structure": {"cell": {"a": 5.747, "c": 9.636}, "sites": [["Ba", "2a", 0, 0, 0], ["Ba", "2c", "1/3", "2/3", 0.25], ["Rh", "4f", "1/3", "2/3", 0.6138], ["O", "6g", 0.5, 0, 0], ["O", "6h", 0.8177, 0.6354, 0.25]], "relaxed_in": "r²SCAN", "starting_structure": "a measured one from the Crystallography Open Database"}, "ground_state": {"method": "r²SCAN", "program": "our DFT code", "energy_above_hull_meV_per_atom": 15, "magnetic_order": "ferromagnetic"}, "notes_on_the_results": {"notes": ["The imaginary modes weren't calculated again with more k-points, although too few can make one where the bands are steep.", "There are imaginary modes at 2 of the 4 wavevectors that were calculated. The lowest calculated mode is 83i cm⁻¹ at Γ. It has 100% of its kinetic energy on O, and moves the atoms mostly perpendicular to c. O moves furthest. So in r²SCAN the crystal would distort at 0 K, but that functional can invent such a mode in a magnetic metal. In our test it gave a stable ferromagnet (hcp Co) a mode of about 250i cm⁻¹ in two codes, where PBEsol has a real one at 266 cm⁻¹.", "The sums over the modes don't count as values, since they need every mode to be real. With every imaginary mode, which is 1.0% of all, taken as a real one of the same size, the sums over the zone give a mean frequency of 279 cm⁻¹, a zero-point energy of 51.8 meV per atom, and at 298 K an entropy of 26.9 and a heat capacity of 20.7 J/(K·mol of atoms). The lowest gap in the spectrum runs from 290 to 358 cm⁻¹.", "It's calculated as a metal, without LO–TO splitting, so if the real crystal has a gap, the top of each band of modes may be too low.", "The forces are those of its calculated ferromagnetic order at 0 K.", "The remaining notes are on the crystal's structure and ground state.", "The crystal lies 15 meV per atom above another structure of this formula, one from our own calculations in space group Pnma.", "The Rh ions lie on a symmetry axis and, by a rough count from the net moment, may have their d level partly filled. Uniform strains that split it led to no clearly lower state, but no run started from a Jahn–Teller distortion that alternates from ion to ion. So r²SCAN could have missed a gap that needs such a distortion, or an order of the orbitals or charges.", "The ground state leaves out spin–orbit coupling, which is strong on Rh, and can change or remove the moments, and with them the order and any gap."]}, "run_times": {"this_property": ["Our DFT code, r²SCAN single point, 36 runs (spin-polarised): from 23 s (20 atoms, 600 k-points) to 14 min (40 atoms, 300 k-points) on 16 vCPUs, summing to 2.8 h.", "phonopy, phonon spectrum and thermal properties from given force constants (20 atoms): 2 s on 4 vCPUs (Intel Xeon).", "phonopy, phonon density of states from given force constants (20 atoms): 2 s on 4 vCPUs (Intel Xeon).", "phonopy, phonon dispersion from given force constants (20 atoms): 2 s on 4 vCPUs (Intel Xeon).", "Together these used 45 vCPU-hours."]}}